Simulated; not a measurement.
{"formula": "CeGa2Al2", "space_group": "I4/mmm", "property": "a calculation that gave no result", "of": {"calculation": "magnetocrystalline anisotropy", "settings": {"functional": "r2SCAN", "self-consistent": false}}, "method": {"name": "magnetocrystalline anisotropy, for the crystal as relaxed in r²SCAN", "program": "dft"}, "notes": ["The remaining notes are on the crystal's structure and ground state.", "r²SCAN leaves the 4f electron of trivalent Ce at the Fermi level, which can make an insulator a metal. A partly filled 4f shell has several states in r²SCAN, and a calculation can end in one that is up to 0.1 eV per atom above the lowest.", "r²SCAN can give a metal moments that are too large, or that the real one lacks, and can choose the wrong order."], "caution": "The crystal's structure or ground state is in some doubt; see the notes after the results.", "structure": {"cell": {"a": 4.216, "c": 11.129}, "sites": [["Ce", "2a", 0, 0, 0], ["Ga", "4e", 0, 0, 0.3871], ["Al", "4d", 0, 0.5, 0.25]], "relaxed_in": "r²SCAN", "starting_structure": "a calculated one from the Materials Project"}, "ground_state": {"method": "r²SCAN", "program": "dft", "energy_above_hull_meV_per_atom": 0, "magnetic_order": "ferromagnetic", "kind_of_order_is_decided_in_this_method": false}, "notes_on_the_results": {"notes": ["The anisotropy is not settled, since the spins' response to spin–orbit coupling could not be solved.", "The remaining notes are on the crystal's structure and ground state.", "The magnetic order is undecided, since the lowest states are too close to rank with confidence.", "A distortion to a lower symmetry strains the crystal by up to 0.2%, which is averaged out in the structure that is given."]}, "run_times": {"this_calculation": ["r²SCAN single point with force-theorem magnetic anisotropy, stopped by an error (10 atoms, 240 k-points, spin-polarised): 2.6 min on 16 vCPUs (AMD EPYC)."]}}